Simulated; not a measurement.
{"formula": "CeUH2Cl4", "space_group": "P-6m2", "property": "band gap", "method": {"name": "HSE06, without phonons or spin–orbit coupling", "program": "dft", "known_error": "We have no test on such magnets, and in our tests on four magnetic dioxides of actinides HSE06 missed the measured gap by 0.3 eV on average."}, "notes": ["Whether the gap is direct is judged in the zone of the magnetic cell, which is twice as large as the crystal's primitive cell and folds its bands.", "Spin–orbit coupling, which is left out, splits the 5f bands of uranium, and may change this gap markedly.", "HSE06 with spin–orbit coupling isn't set up here for magnets.", "The remaining notes are on the crystal's structure and ground state.", "r²SCAN leaves the 4f electron of trivalent Ce at the Fermi level, which can make an insulator a metal. A partly filled 4f shell has several states in r²SCAN, and a calculation can end in one that is up to 0.1 eV per atom above the lowest.", "A partly filled 5f shell has several states in r²SCAN, and a calculation can end in one that is up to 0.1 eV per atom above the lowest, with another gap and another ranking of the magnetic orders. In our tests, r²SCAN's volumes for metals with moments on uranium ran from 4% too small to 7% too large.", "r²SCAN puts the filled 5f levels of uranium too high and the empty ones too low, so the real gap may be much wider than r²SCAN's, as it was by 1.5 to 2 eV in our tests of three dioxides.", "The ground state's two gaps alone don't show whether spin–orbit coupling has inverted the bands.", "r²SCAN+rVV10 can choose the wrong magnetic order, or give one to a crystal that really has none."], "caution": "The crystal's structure or ground state is in some doubt; see the notes after the results.", "structure": {"cell": {"a": 3.942, "c": 12.875}, "sites": [["Ce", "1a", 0, 0, 0], ["U", "1b", 0, 0, 0.5], ["H", "1c", "1/3", "2/3", 0], ["H", "1f", "2/3", "1/3", 0.5], ["Cl", "2h", "1/3", "2/3", 0.3621], ["Cl", "2i", "2/3", "1/3", 0.1386]], "relaxed_in": "r²SCAN+rVV10", "starting_structure": "a calculated one from the Open Quantum Materials Database"}, "values": {"band_gap_eV": 2.55, "gap_type": "direct", "least_direct_gap_eV": 2.55, "band_gap_with_spin_orbit_eV": null}, "ground_state": {"method": "r²SCAN+rVV10", "program": "dft", "energy_above_hull_meV_per_atom": 37, "band_gap_eV": 0.09, "band_gap_with_spin_orbit_eV": 0.08, "magnetic_order": "antiferromagnetic"}, "notes_on_the_results": {"notes": ["The remaining notes are on the crystal's structure and ground state.", "The ground state's moments on uranium are the spins alone, without the orbital moments that spin–orbit coupling brings. The real moments on uranium, and their order, may be quite different, and in many such metals they vanish.", "In its magnetic order, a distortion strains the crystal by up to 0.2% and shifts atoms by up to 0.01 Å, which is averaged out in the structure that is given."]}, "run_times": {"this_property": ["HSE06 single point with band energies, with its SCF unconverged, 2 runs (16 atoms, 30 k-points, bands at 7 k-points, spin-polarised): 1.7 to 3.8 min each on 16 vCPUs (Intel Xeon).", "PBEsol+U single point, 2 runs (16 atoms, 8 k-points, spin-polarised): 31 to 33 s each on 4 vCPUs (Intel Xeon).", "PBEsol+U search for the lowest filling of the orbitals (16 atoms, 8 k-points, spin-polarised, light settings): 5.0 min on 4 vCPUs (Intel Xeon).", "HSE06 single point with band energies (16 atoms, 30 k-points, bands at 7 k-points, spin-polarised): 13 min on 16 vCPUs (Intel Xeon).", "Together these used 5.4 vCPU-hours."]}}